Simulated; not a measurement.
{"formula": "Mg2P2Se6", "space_group": "R-3", "property": "Seebeck coefficient against doping and temperature", "of": {"carriers": "electrons"}, "method": {"name": "Boltzmann equation at a constant relaxation time, on r²SCAN's bands with spin–orbit coupling and without rVV10", "program": "The DFT code and BoltzTraP2 26.3.1"}, "notes": ["BoltzTraP2 interpolated the bands from 257 k-points that symmetry leaves distinct, and misses further points near the edges by about 1 meV.", "Each mass is that of one parabolic band with as many electrons and the same conductivity or Seebeck coefficient.", "While one sign of carrier conducts, the coefficient depends on how the relaxation time changes with energy, and not on its length. The second set of values has scattering in proportion to the density of states, which in doped crystals missed measurements by more, nearly always falling short, and sometimes had the wrong sign.", "The highest power factor is sought among the dopings of 10¹⁷ to 10²¹ per cm³ that give the coefficient the carriers' own sign, and leave the Fermi level within 0.5 eV of the gap.", "Doping only moves the Fermi level in the static crystal's bands, which is crude at 10²¹ per cm³. Phonon drag and polarons are left out, and whether the crystal can be so doped or so heated isn't calculated.", "The remaining notes are on the crystal's structure and ground state.", "The gap in r²SCAN+rVV10 is typically 20 to 30% too narrow, by our tests."], "caution": "Some of these results are doubtful; see the notes after them.", "values": {"net_doping_per_cm3": [1e+18, 1e+19, 1e+20, 1e+21], "seebeck_coefficient_microvolt_per_K": {"300 K": [-594, -396, -199, -58], "600 K": [-668, -470, -274, -108], "900 K": [-719, -520, -324, -142]}, "seebeck_coefficient_with_scattering_by_density_of_states_microvolt_per_K": {"300 K": [-581, -383, -186, -10], "600 K": [-635, -436, -238, -54], "900 K": [-672, -474, -276, -88]}, "seebeck_coefficient_by_axis_microvolt_per_K": {"a": {"300 K": [-594, -396, -199, -58], "600 K": [-668, -470, -274, -107], "900 K": [-718, -520, -323, -142]}, "c": {"300 K": [-616, -418, -230, -98], "600 K": [-734, -536, -340, -160], "900 K": [-794, -596, -399, -207]}}, "conductivity_over_relaxation_time_1e18_per_ohm_m_s": {"300 K": [0.042, 0.42, 4.1, 35], "600 K": [0.038, 0.38, 3.8, 33], "900 K": [0.035, 0.34, 3.4, 30]}, "conductivity_over_relaxation_time_by_axis_1e18_per_ohm_m_s": {"a": {"300 K": [0.063, 0.63, 6.2, 52], "600 K": [0.057, 0.57, 5.7, 49], "900 K": [0.052, 0.52, 5.1, 45]}, "c": {"300 K": [0.00024, 0.0024, 0.024, 0.42], "600 K": [0.00031, 0.0031, 0.032, 0.45], "900 K": [0.00039, 0.0039, 0.04, 0.48]}}, "fermi_level_above_the_conduction_band_bottom_eV": {"300 K": [-0.13, -0.07, 0.0, 0.16], "600 K": [-0.29, -0.17, -0.05, 0.14], "900 K": [-0.48, -0.31, -0.12, 0.11]}, "conductivity_mass_in_electron_masses": {"300 K": [0.67, 0.67, 0.68, 0.81], "600 K": [0.73, 0.74, 0.75, 0.85], "900 K": [0.82, 0.82, 0.83, 0.93]}, "seebeck_mass_in_electron_masses": {"300 K": [2.2, 2.2, 2.0, 2.0], "600 K": [1.9, 1.9, 1.9, 2.0], "900 K": [1.9, 1.9, 1.9, 1.9]}, "highest_power_factor_over_relaxation_time_1e10_W_per_m_K2_s": {"300 K": 17, "600 K": 39, "900 K": 62}, "doping_at_that_power_factor_per_cm3": {"300 K": 1e+20, "600 K": 6e+20, "900 K": 8e+20}, "seebeck_coefficient_at_that_power_factor_microvolt_per_K": {"300 K": -170, "600 K": -138, "900 K": -159}, "gap_of_these_bands_eV": 2.45}, "structure": {"cell": {"a": 6.394, "c": 20.234}, "sites": [["Mg", "6c", 0, 0, 0.1678], ["P", "6c", 0, 0, 0.4451], ["Se", "18f", 0.0016, 0.3384, 0.2514]], "relaxed_in": "r²SCAN+rVV10", "starting_structure": "a measured one from the Crystallography Open Database"}, "ground_state": {"method": "r²SCAN+rVV10", "program": "dft", "energy_above_hull_meV_per_atom": 0, "magnetic_order": "none"}, "notes_on_the_results": {"notes": ["The bands have a gap of 2.45 eV, against a gap of 2.46 eV without spin–orbit coupling.", "Within 0.3 eV of their bottom, the conduction bands have minima at a point near k = (0.33, 0.33, 0.38) (2 valleys) and at a point near k = (0.32, 0.33, 0.4) (2 valleys, 0.16 eV higher). Here k is in the reciprocal axes of the conventional cell. Valleys with a barrier of under 15 meV between them count as one.", "The values without an axis are for grains of all orientations side by side. It can conduct under 5% as well along c as it does at best, so the coefficient there is of little use."], "on_the_method": {"known_error": "In our only tests with gaps over 1 eV in r²SCAN, on three oxides and TiCoSb, whose gaps reach 2.2 eV, it fell short of all 14 measured coefficients, typically by a third."}}, "run_times": {"this_property": ["r²SCAN single point, 2 runs (10 atoms): 6 s (50 k-points) and 24 s (196 k-points) on 4 vCPUs (Intel Xeon).", "r²SCAN single point with band energies, 3 runs (10 atoms, 50 k-points): from 7 s (bands at 45 k-points) to 22 s (bands at 65 k-points) on 4 vCPUs (Intel Xeon), summing to 38 s.", "r²SCAN+SOC single point with band energies, 3 runs (10 atoms, 50 k-points): from 11 s (bands at 35 k-points) to 32 s (bands at 116 k-points) on 16 vCPUs (AMD EPYC), summing to 70 s.", "BoltzTraP2, band interpolation and Boltzmann transport (10 atoms, 11 bands, 257 irreducible k-points): 5 s on 4 vCPUs (Intel Xeon).", "BoltzTraP2, band interpolation and search for valleys (10 atoms, 11 bands, 257 irreducible k-points): 2 s on 4 vCPUs (Intel Xeon).", "Together these used 24 vCPU-minutes."]}}